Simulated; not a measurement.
{"formula": "NaLi3Pa2S6", "space_group": "C2/m", "property": "electric field gradients and quadrupole couplings", "method": {"name": "r²SCAN", "program": "dft", "known_error": "In our tests on 74 crystals, none a known magnet or with a U, 83 quadrupole couplings lay typically 10% from the measured ones, but small ones can be far off, and in four salts with nearly degenerate d orbitals Fe's Mössbauer splittings were mostly 1.6 to 3 times too large."}, "notes": ["The gradients are for atoms at rest. Vzz is the tensor's principal value of largest size. A coupling is the size of eQVzz/h, for the isotope's tabulated quadrupole moment Q (Stone, IAEA, INDC(NDS)-0833, 2021). A site's number counts its element's sites in the structure's order.", "Spin–orbit coupling is left out, which can move the gradients at and beside Pa. In our tests it moved some heavy elements' by next to nothing, and Bi's in Bi₂Se₃ by over half.", "The gradients are those of the magnetic state, whose order, uneven filling of the orbitals or slight distortion can give a site a gradient or an asymmetry that the structure's symmetry forbids. Where it makes a site's atoms differ, the largest is given. An NQR line leaves out the hyperfine field of that order, which would split it.", "The remaining notes are on the crystal's structure and ground state.", "Few compounds of Pa have been made, so a missing competing phase is likelier than usual.", "A partly filled 5f shell has several states in r²SCAN, and a calculation can end in one that is up to 0.1 eV per atom above the lowest, with another gap and another ranking of the magnetic orders.", "r²SCAN puts the filled 5f levels of protactinium too high and the empty ones too low, which can close a gap.", "The ground state's two gaps alone don't show whether spin–orbit coupling has inverted the bands.", "r²SCAN can give a metal moments that are too large, or that the real one lacks, and can choose the wrong order."], "caution": "The crystal's structure or ground state is in some doubt; see the notes after the results.", "structure": {"cell": {"a": 16.627, "b": 3.896, "c": 7.852, "beta": 101.6}, "sites": [["Na", "2a", 0, 0, 0], ["Li", "2c", 0, 0, 0.5], ["Li", "4i", 0.3392, 0, 0.1601], ["Pa", "4i", 0.3418, 0, 0.6798], ["S", "4i", 0.1713, 0, 0.5775], ["S", "4i", 0.1728, 0, 0.086], ["S", "4i", 0.4998, 0, 0.7339]], "relaxed_in": "r²SCAN", "starting_structure": "a calculated one from the Alexandria database"}, "values": {"sites": {"Na": {"Vzz_1e21_V_per_m2": -0.24, "asymmetry": 0.37, "Vzz_axis": "at 62° to its shortest bond (to S)", "isotope": "23Na", "quadrupole_coupling_size_MHz": 0.608, "highest_NQR_line_MHz": 0.311}, "Li1": {"Vzz_1e21_V_per_m2": 0.11, "asymmetry": 0.1, "isotope": "7Li", "quadrupole_coupling_size_MHz": 0.108, "highest_NQR_line_MHz": 0.054}, "Li2": {"Vzz_1e21_V_per_m2": -0.07, "asymmetry": 0.26, "isotope": "7Li", "quadrupole_coupling_size_MHz": 0.071, "highest_NQR_line_MHz": 0.036}, "Pa": {"Vzz_1e21_V_per_m2": null}, "S1": {"Vzz_1e21_V_per_m2": -0.05, "asymmetry": 0.2, "isotope": "33S", "quadrupole_coupling_size_MHz": 0.086, "highest_NQR_line_MHz": 0.043}, "S2": {"Vzz_1e21_V_per_m2": 0.9, "asymmetry": 0.8, "isotope": "33S", "quadrupole_coupling_size_MHz": 1.51, "highest_NQR_line_MHz": 0.829}, "S3": {"Vzz_1e21_V_per_m2": -2.22, "asymmetry": 0.13, "isotope": "33S", "quadrupole_coupling_size_MHz": 3.72, "highest_NQR_line_MHz": 1.87}}}, "ground_state": {"method": "r²SCAN", "program": "dft", "energy_above_hull_meV_per_atom": 45, "magnetic_order": "antiferromagnetic", "kind_of_order_is_decided_in_this_method": false}, "notes_on_the_results": {"notes": ["In 10²¹ V/m², Vzz comes out as −10.3 (asymmetry 0.24) at Pa. That isn't given as a value, since the f shell may be partly filled, and this calculation can't be relied on for which of its orbitals are filled.", "At Li1, Li2, S1, S2 and S3, a coarser mesh of k-points may change the gradient by up to a quarter, or by 0.04 × 10²¹ V/m² where it is small.", "The remaining notes are on the crystal's structure and ground state.", "The ground state's moments on protactinium are the spins alone, without the orbital moments that spin–orbit coupling brings. The real moments on protactinium, and their order, may be quite different, or they may vanish.", "The magnetic order is undecided, since the lowest states are too close to rank with confidence.", "The ground state's bands, in r²SCAN, touch or overlap only slightly, and that functional can close a real gap."]}, "run_times": {"this_property": ["r²SCAN single point with electric field gradients, 2 runs (24 atoms, spin-polarised): 1.7 min (225 k-points) and 4.0 min (400 k-points) on 16 vCPUs (Intel Xeon)."]}}